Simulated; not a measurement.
{"formula": "NiPdTe2", "space_group": "P-1", "property": "plasma frequency and Fermi velocity", "method": {"name": "r²SCAN", "program": "The DFT code and BoltzTraP2 26.3.1", "known_error": "In our tests on 28 metals, its plasma frequencies missed the measured ones by 13% in the median and were mostly too high, most of all in the magnets Fe and FeSn, at 1.7 and 2.6 times the measured."}, "notes": ["BoltzTraP2 interpolated the bands from 4775 irreducible k-points. The sums over the Fermi surface are at 300 K, without spin–orbit coupling. The plasma frequency is Drude's, unscreened. All electrons are taken to have one mean free path λ, which isn't calculated. Correlations that make electrons heavier are left out."], "values": {"plasma_frequency_eV": 3.62, "rms_fermi_velocity_1e5_m_per_s": 4.84, "resistivity_times_mean_free_path_1e-16_ohm_m2": 19.5, "lowest_plasma_frequency_eV": 2.77, "highest_plasma_frequency_eV": 4.22, "resistivity_times_mean_free_path_along_best_axis_1e-16_ohm_m2": 14.7, "resistivity_times_mean_free_path_along_worst_axis_1e-16_ohm_m2": 31.0}, "structure": {"cell": {"a": 4.145, "b": 6.368, "c": 6.88, "alpha": 87.07, "beta": 93.07, "gamma": 78.75}, "sites": [["Ni", "2i", 0.193, 0.5878, 0.9367], ["Pd", "1a", 0, 0, 0], ["Pd", "1h", 0.5, 0.5, 0.5], ["Te", "2i", 0.0502, 0.3057, 0.7104], ["Te", "2i", 0.3986, 0.2301, 0.2013]], "relaxed_in": "r²SCAN", "starting_structure": "a calculated one from the Alexandria database"}, "ground_state": {"method": "r²SCAN", "program": "dft", "energy_above_hull_meV_per_atom": 105, "magnetic_order": "none"}, "notes_on_the_results": {"notes": ["The plasma frequency is 4.22 eV at 18° from a, 3.72 at 14° from c and 2.77 at 16° from the normal to the ac plane, with a root mean square of 3.62. On their own k-mesh, these sums have 0.47 states per eV and atom at the Fermi level.", "The resistivity times λ is 14.7 × 10⁻¹⁶ Ω m² at 8° from a, 18.9 at 10° from c and 31.0 at 11° from the normal to the ac plane, with a harmonic mean of 19.5."]}, "run_times": {"this_property": ["r²SCAN single point with band energies, 11 runs (8 atoms, 264 k-points): from 12 s (bands at 218 k-points) to 41 s (bands at 1,194 k-points) on 16 vCPUs, summing to 4.5 min.", "BoltzTraP2, band interpolation and Boltzmann transport, 3 runs (8 atoms): from 4 s (5 bands, 218 irreducible k-points) to 19 s (6 bands, 1,651 irreducible k-points) on 4 vCPUs (Intel Xeon), summing to 28 s.", "BoltzTraP2, band interpolation and Boltzmann transport (8 atoms, 6 bands, 4,775 irreducible k-points): 45 s on 32 vCPUs (AMD EPYC).", "Together these used 98 vCPU-minutes."]}}